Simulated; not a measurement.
{"formula": "MgRh2Al", "space_group": "Fm-3m", "property": "orbital make-up of the electronic states", "method": {"name": "r²SCAN, with Löwdin's projections of the states", "program": "our DFT code", "known_error": "In our tests on 61 crystals, our DFT code and VASP agreed within 0.05 eV on a centre and 1 point on a share nine times in ten, but another choice of orbitals often changes a share by 10 to 60% of itself, and typically moves a centre by 0.1 eV, or by 0.3 for an early metal's d and 0.7 for a metal's p."}, "notes": ["Our DFT code projects the states on free atoms' orbitals, made orthogonal by Löwdin's method, and our own script averages over energy, so counts and shares are approximate.", "A shell's centre is the mean energy of the middle 80% of its filled states, over all its element's atoms, and its marks are the means around their 10% and 90% points. Its count includes its share of the bonds, so a formally empty shell has one too.", "Energies are from the Fermi level, and states are counted down to −12 eV, or −17 for Al 3p. A shell may have gaps between its marks, so its centre is a mean and needn't be a level. Weight in a distant band can pull a mark far out, and the centre too.", "Densities of states are of both spins, and are converged to about 5%, except beside narrow peaks and in dips. Those at the Fermi level are averaged over about 0.1 eV, so beside a steep edge they take in its tail.", "The rest of the states lies in shells that aren't named, such as most elements' outer s, or in no orbital, as between the atoms. Most metals' empty p shells aren't projected on, so their neighbours' counts and shares take in part of that weight."], "values": {"filled_shells": {"Rh 4d": {"electrons_per_atom": 8.6, "centre_eV": -2.31, "lower_mark_eV": -4.2, "upper_mark_eV": -0.9}, "Al 3p": {"electrons_per_atom": 2.3, "centre_eV": -3.38, "lower_mark_eV": -5.5, "upper_mark_eV": -0.8}}, "states_at_the_fermi_level_per_eV_per_atom": 0.27, "mean_states_per_eV_per_atom_in_ranges_from_the_fermi_level": {"−1.5 to 0 eV": 1.01, "−0.3 to 0 eV": 0.31, "0 to 0.3 eV": 0.25, "0 to 1.5 eV": 0.2}, "shares_at_the_fermi_level_percent": {"Rh 4d": 64, "Al 3p": 19, "the rest": 18}, "states_at_the_fermi_level_per_eV_per_atom_of_its_element": {"Rh 4d": 0.34, "Al 3p": 0.2}}, "structure": {"cell": {"a": 6.041}, "sites": [["Mg", "4a", 0, 0, 0], ["Rh", "8c", 0.25, 0.25, 0.25], ["Al", "4b", 0.5, 0.5, 0.5]], "relaxed_in": "r²SCAN", "starting_structure": "a calculated one from the Open Quantum Materials Database"}, "ground_state": {"method": "r²SCAN", "program": "our DFT code", "energy_above_hull_meV_per_atom": 0, "magnetic_order": "none"}, "notes_on_the_results": {"notes": ["Within 1.5 eV of the Fermi level the density of states, per eV and atom and averaged over about 0.1 eV, is highest (2.20) at the lower end of that range. Within 1.5 eV of the Fermi level it is lowest (0.12) at +0.70 eV."]}, "run_times": {"this_property": ["Our DFT code, r²SCAN single point with density of states (4 atoms, 10×10×10 k-mesh, 19×19×19 k-mesh for the density of states): 6 s on 4 vCPUs (AMD EPYC)."]}}